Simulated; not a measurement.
{"subject": "AlP with Be on 3.12% of the Al sites (7.6×10²⁰ cm⁻³)", "series": ["Dopants on 3.12% of the Al sites of AlP (7.6×10²⁰ cm⁻³)", "Be on Al in AlP"], "host": {"name": "AlP", "space_group": "F-43m", "conventional_vectors_ang": {"a": [5.478, 0.0, 0.0], "b": [0.0, 5.478, 0.0], "c": [0.0, 0.0, 5.478]}, "about": "Its lattice was relaxed beforehand in our DFT code, with r²SCAN.", "conduction_edge_at": "X", "valence_edge_at": "Γ"}, "cell": {"about": "One neutral dopant in a periodic cell with the undoped lattice, so the dopants form an ordered array, all of them substitutional, with no pairs, clusters or compensating defects. It doesn't show whether so much can be dissolved, or how much of it would be active in a real sample. In particular, one neutral dopant can't form a negative DX centre by taking another's electron.", "formula": "Al31P32Be", "nearest_dopants_apart_ang": 11.0, "vectors_ang": [[10.957, 0.0, 0.0], [0.0, 10.957, 0.0], [0.0, 0.0, 10.957]]}, "structure": {"method": "r²SCAN in VASP 6.6.1 (our patched build), on a k-mesh of 3×3×3, through Γ, with our own optimiser. PBEsol first relaxed 6 starts with no symmetry in a cell of 64 atoms: the dopant on its site, with its neighbours moved out or in, with a bond broken in either of two ways, and shaken. r²SCAN then relaxed the lowest few there, each with the symmetry that it nearly had, and the best once more with no symmetry and a bond stretched. A form with less symmetry is taken only if it's lower by about 0.03 eV. In r²SCAN, a dopant whose valence differs from the replaced atom's began with a moment, and unless one is given lost it, or was lower without it. A hybrid's own relaxation, which wasn't run, might trap a carrier that this leaves free.", "site": "Al site, beside 4 P", "point_group": "-43m", "keeps_the_site's_symmetry": true, "dopant's_move_ang": 0.0, "bonds_ang": ["P 2.239", "P 2.239", "P 2.239", "P 2.239"], "the_replaced_atom's_bonds_ang": ["P 2.372", "P 2.372", "P 2.372", "P 2.372"], "atoms_near_the_dopant_ang": ["Be 0.000 0.000 0.000", "P 1.293 1.293 1.293", "P 1.293 -1.293 -1.293", "P -1.293 1.293 -1.293", "P -1.293 -1.293 1.293", "Al 0.019 2.703 2.703", "Al -0.019 2.703 -2.703", "Al -0.019 -2.703 2.703", "Al 0.019 -2.703 -2.703", "Al 2.703 0.019 2.703", "Al 2.703 -0.019 -2.703", "Al 2.703 2.703 0.019", "Al 2.703 -2.703 -0.019", "Al -2.703 -0.019 2.703", "Al -2.703 0.019 -2.703", "Al -2.703 2.703 -0.019", "Al -2.703 -2.703 0.019"]}, "lattice_strain": {"method": "r²SCAN in VASP 6.6.1 (our patched build): the doped cell's stress, less the undoped cell's and corrected for the plane waves' cutoff and the forces left on its atoms, over the host's stiffness. This is the strain that would free the cell, to first order, averaged over the dopant's orientations. It includes the free carriers' own effect. The bands below are at the undoped lattice, and the gap's further change is the undoped host's under this strain, in r²SCAN.", "known_error": "Against measured lattices, for 17 dopants in Si, Ge, diamond, GaAs, GaSb and two oxides, the median error in the strain over the dopants' density was 0.25 Å³, or 9%, with every sign right, which passed our check. In those oxides, Nb's in SrTiO₃ was 1% too large, and Sn's in In₂O₃ 37% too small. It has no layered host.", "mean_linear_strain_percent": -0.248, "linear_strain_over_the_dopants'_density_ang3": -3.27, "gap's_further_change_eV": -0.013}, "bands": {"method": "Each method is a self-consistent run in VASP 6.6.1 (our patched build) on the structure above, with a Gaussian smearing of 0.08 eV and no spin–orbit coupling. Our own script unfolds its orbitals by projecting them on the host's Bloch states. A doped cell's band edge is where most of the weight of the host's edge state has gone, so the dopant's own states may lie in the gap beyond it. Where the dopant splits degenerate states, an edge or valley is the mean of those that fold onto one k-point of the cell. Changes are from the same cell with no dopant, and an edge's own shift is against the mean potential at the cores of the host's atoms beyond the dopant's neighbours. A share on an atom is that of the weight within all the atoms' spheres. Carriers count as free where over half of their orbital (or 35%, if that gives a whole number of them) lies on the host's few states nearest the edge, or nearly all on its nearest dozen, and the edge itself holds some. Two filled orbitals that share one such state evenly count as one. The plane waves reach 330 eV, with the PAW files Al_GW, Be_GW and P_GW. The undoped host's Fermi surface for that many carriers comes from fine k-meshes of its primitive cell, in the same method, at 0 K, and gives the rigid bands' values. The unfolded band's shift and slope at 4 pairs of k-points then give the values with the dopant, and those with the same carriers in a uniform background in its place. Those points lie away from the array's Bragg planes, on HSE06's surface for the nearest of 0.5, 1, 2 or 3 carriers in the cell. An ordered array also slows an orbital just by mixing in the host's states that it folds nearby, as a random alloy wouldn't. So the slope is divided by that which the same mixture of up to 14 of the nearest would have in the rigid bands. The Fermi level and the edges keep the array's repulsion between those states, except among nearly level ones, whose mean is taken. The optical mass is ne²/ε₀ωp², with ωp unscreened, so a measured plasma edge lies lower by about √ε∞. It has no enhancement by phonons. None of these functionals has the carriers' dynamical screening, which narrows a real doped crystal's gap, and only the hybrid has part of their exchange. The array folds host states near the valence edge onto each other, and the dopant's self-consistent potential mixes them. The scattering potential is the root-mean-square matrix element between those that first become nearly level, about 0.15 eV from the edge and 0.57 Å⁻¹ apart, times the cell's volume. Where a second band is nearly level at the same wavevector, the mean includes the element with it too, which may be zero by symmetry. In the Born approximation the rate of scattering between them goes as its square. It isn't a mobility, and says nothing of scattering between other states. It's left out where the dopant mixes them strongly with further levels.", "known_error": "The masses missed our check against measured plasma energies: for 10 pairs of host and dopant, HSE06's median error was 32%, and the meta-GGAs' 19 to 34%. In HSE06, Mo in In₂O₃ got no mass, and counts as a miss. P in Ge was within 1%, Sn in In₂O₃ about 10% too light, C in GaAs 45% too heavy, and Nb in SrTiO₃ 65% too light. Two labs' masses for Al in ZnO themselves differ by a factor of 1.8. The rise of the absorption edge, or of the Fermi level over the valence edge, missed our check: for 10 donors in oxides and GaN, HSE06's was always above the measured one, by a median of 0.24 eV, or 82%, and the meta-GGAs' by 0.23 to 0.29 eV. It had the right order in 39 of the 41 pairs of one lab's samples that differ by over 0.05 eV. The gap's narrowing by carriers missed our check: for Si in β-Ga₂O₃ and Zn in GaAs, HSE06 gave only about 12% of that inferred from measurements, and the meta-GGAs about 5%. In our tests on F in ZnO and Al in Si, a cutoff of 620 eV with finer grids moved the meta-GGAs' change of gap, Fermi level and mass by at most 1%. For Al in 54 atoms of Si, a finer k-mesh moved HSE06's by 3%, 1% and under 1%. The array's shape matters. For 147 dopants in two shapes of cell, scaled to one concentration, r²SCAN's change of gap differed by a median of 0.012 eV (28% of it), and for one in ten by over 0.04 eV, or more than its own size. Between two shapes of cell, for 120 donors and acceptors in r²SCAN, the dopant's effect on the Fermi level differed by a median of 0.006 eV (2% of its depth), and for one in ten by over 0.04 eV (9%). Its effect on the mass differed by under 4% of the mass for nine in ten.", "HSE06, a screened hybrid": {"k_mesh": "2×2×2, shifted off Γ", "spin": "It was run without spin.", "outcome": "Each dopant gives 1 free hole to the host's valence band, or 7.6×10²⁰ cm⁻³.", "undoped_gap_eV": 2.285, "gap_change_eV": -0.04, "conduction_edge": {"shift_eV": 0.077, "weight_kept_percent": 100, "on_the_dopant_percent": 0.8}, "valence_edge": {"shift_eV": 0.118, "weight_kept_percent": 98, "on_the_dopant_percent": 1.0}, "free_holes": {"with_the_dopant": {"fermi_level_below_the_valence_edge_eV": 0.136, "fermi_level_below_the_conduction_edge_eV": 2.381, "optical_mass_in_electron_masses": 0.603, "unscreened_plasma_energy_eV": 1.32}, "undoped_in_a_uniform_background": {"gap_change_eV": 0.005, "fermi_level_below_the_valence_edge_eV": 0.139, "optical_mass_in_electron_masses": 0.603, "unscreened_plasma_energy_eV": 1.32}, "undoped_with_rigid_bands": {"fermi_level_below_the_valence_edge_eV": 0.134, "optical_mass_in_electron_masses": 0.606, "unscreened_plasma_energy_eV": 1.32, "states_at_the_fermi_level_per_eV_cm3": 8.2e+21}}, "band_at_the_fermi_surface": {"slope_over_the_undoped_band's": 1.0, "at_each_pair_of_k_points": [1.02, 1.01, 1.0, 1.0], "with_only_the_seven_nearest_put_down_to_the_array": 1.0, "with_the_array's_own_slowing": 0.98, "weight_kept_percent": 96, "on_the_dopant_percent": 1.3, "mostly_in_its_shell": "p", "on_the_replaced_atom_when_undoped_percent": 0.5}, "scattering_potential_for_holes_eV_ang3": 31.0}, "r²SCAN, a meta-GGA": {"k_mesh": "6×6×6, shifted off Γ", "spin": "It was run without spin.", "outcome": "Each dopant gives 1 free hole to the host's valence band, or 7.6×10²⁰ cm⁻³.", "undoped_gap_eV": 1.933, "gap_change_eV": -0.017, "conduction_edge": {"shift_eV": 0.078, "weight_kept_percent": 100, "on_the_dopant_percent": 0.7}, "valence_edge": {"shift_eV": 0.094, "weight_kept_percent": 98, "on_the_dopant_percent": 1.0}, "free_holes": {"with_the_dopant": {"fermi_level_below_the_valence_edge_eV": 0.126, "fermi_level_below_the_conduction_edge_eV": 2.043, "optical_mass_in_electron_masses": 0.635, "unscreened_plasma_energy_eV": 1.28}, "undoped_in_a_uniform_background": {"gap_change_eV": 0.027, "fermi_level_below_the_valence_edge_eV": 0.129, "optical_mass_in_electron_masses": 0.635, "unscreened_plasma_energy_eV": 1.29}, "undoped_with_rigid_bands": {"fermi_level_below_the_valence_edge_eV": 0.129, "optical_mass_in_electron_masses": 0.632, "unscreened_plasma_energy_eV": 1.29, "states_at_the_fermi_level_per_eV_cm3": 8.5e+21}, "rigid_bands'_change_with_spin_orbit_coupling": {"fermi_level's_depth_eV": 0.019, "optical_mass_percent": 5}}, "band_at_the_fermi_surface": {"slope_over_the_undoped_band's": 0.99, "at_each_pair_of_k_points": [1.0, 1.0, 0.99, 0.99], "with_only_the_seven_nearest_put_down_to_the_array": 0.99, "with_the_array's_own_slowing": 0.97, "weight_kept_percent": 96, "on_the_dopant_percent": 1.3, "mostly_in_its_shell": "p", "on_the_replaced_atom_when_undoped_percent": 0.5}, "scattering_potential_for_holes_eV_ang3": 29.0}, "TASK, a meta-GGA made for band gaps": {"k_mesh": "6×6×6, shifted off Γ", "spin": "It was run without spin.", "outcome": "Each dopant gives 1 free hole to the host's valence band, or 7.6×10²⁰ cm⁻³.", "undoped_gap_eV": 2.491, "gap_change_eV": -0.023, "conduction_edge": {"shift_eV": 0.084, "weight_kept_percent": 100, "on_the_dopant_percent": 0.7}, "valence_edge": {"shift_eV": 0.108, "weight_kept_percent": 98, "on_the_dopant_percent": 0.9}, "free_holes": {"with_the_dopant": {"fermi_level_below_the_valence_edge_eV": 0.129, "fermi_level_below_the_conduction_edge_eV": 2.597, "optical_mass_in_electron_masses": 0.626, "unscreened_plasma_energy_eV": 1.29}, "undoped_in_a_uniform_background": {"gap_change_eV": 0.03, "fermi_level_below_the_valence_edge_eV": 0.132, "optical_mass_in_electron_masses": 0.623, "unscreened_plasma_energy_eV": 1.3}, "undoped_with_rigid_bands": {"fermi_level_below_the_valence_edge_eV": 0.132, "optical_mass_in_electron_masses": 0.621, "unscreened_plasma_energy_eV": 1.3, "states_at_the_fermi_level_per_eV_cm3": 8.3e+21}}, "band_at_the_fermi_surface": {"slope_over_the_undoped_band's": 0.99, "at_each_pair_of_k_points": [1.0, 1.0, 0.99, 0.99], "with_only_the_seven_nearest_put_down_to_the_array": 0.98, "with_the_array's_own_slowing": 0.97, "weight_kept_percent": 95, "on_the_dopant_percent": 1.2, "mostly_in_its_shell": "p", "on_the_replaced_atom_when_undoped_percent": 0.5}, "scattering_potential_for_holes_eV_ang3": 34.0}, "LAK, a meta-GGA made for gaps and bonding": {"k_mesh": "6×6×6, shifted off Γ", "spin": "It was run without spin.", "outcome": "Each dopant gives 1 free hole to the host's valence band, or 7.6×10²⁰ cm⁻³.", "undoped_gap_eV": 2.399, "gap_change_eV": -0.022, "conduction_edge": {"shift_eV": 0.078, "weight_kept_percent": 100, "on_the_dopant_percent": 0.7}, "valence_edge": {"shift_eV": 0.1, "weight_kept_percent": 98, "on_the_dopant_percent": 1.1}, "free_holes": {"with_the_dopant": {"fermi_level_below_the_valence_edge_eV": 0.125, "fermi_level_below_the_conduction_edge_eV": 2.502, "optical_mass_in_electron_masses": 0.665, "unscreened_plasma_energy_eV": 1.26}, "undoped_in_a_uniform_background": {"gap_change_eV": 0.025, "fermi_level_below_the_valence_edge_eV": 0.128, "optical_mass_in_electron_masses": 0.663, "unscreened_plasma_energy_eV": 1.26}, "undoped_with_rigid_bands": {"fermi_level_below_the_valence_edge_eV": 0.129, "optical_mass_in_electron_masses": 0.66, "unscreened_plasma_energy_eV": 1.26, "states_at_the_fermi_level_per_eV_cm3": 8.6e+21}}, "band_at_the_fermi_surface": {"slope_over_the_undoped_band's": 0.99, "at_each_pair_of_k_points": [1.0, 1.0, 0.99, 0.99], "with_only_the_seven_nearest_put_down_to_the_array": 0.98, "with_the_array's_own_slowing": 0.97, "weight_kept_percent": 95, "on_the_dopant_percent": 1.4, "mostly_in_its_shell": "p", "on_the_replaced_atom_when_undoped_percent": 0.5}, "scattering_potential_for_holes_eV_ang3": 32.0}, "agreement": "The methods agree on the number of free carriers. At the undoped lattice the gap narrows in HSE06, r²SCAN, TASK and LAK. Against the rigid bands', the optical mass changes by no more than 8% in HSE06, r²SCAN, TASK and LAK."}, "run_times": ["PBEsol relaxation of a doped cell in VASP, 6 runs (64 atoms): 132 to 297 s each on 8 vCPUs (AMD EPYC, Intel Xeon).", "r²SCAN relaxation of a doped cell in VASP (64 atoms): 372 s on 16 vCPUs (Intel Xeon).", "r²SCAN relaxation of a doped cell in VASP (64 atoms): 893 s on 32 vCPUs (Intel Xeon).", "r²SCAN bands of the doped cell in VASP (64 atoms): 415 s on 16 vCPUs (Intel Xeon).", "r²SCAN stress of the doped cell in VASP (64 atoms): 540 s on 16 vCPUs (AMD EPYC).", "r²SCAN stress of the undoped cell in VASP (64 atoms): 581 s on 16 vCPUs (Intel Xeon).", "r²SCAN bands of the undoped cell in VASP (64 atoms): 629 s on 16 vCPUs (Intel Xeon).", "r²SCAN bands of the undoped cell with carriers in a uniform background in VASP (64 atoms): 701 s on 16 vCPUs (AMD EPYC).", "TASK bands of the doped cell in VASP (64 atoms): 517 s on 16 vCPUs (AMD EPYC).", "TASK bands of the undoped cell in VASP (64 atoms): 404 s on 16 vCPUs (AMD EPYC).", "TASK bands of the undoped cell with carriers in a uniform background in VASP (64 atoms): 674 s on 16 vCPUs (Intel Xeon).", "LAK bands of the doped cell in VASP (64 atoms): 547 s on 16 vCPUs (Intel Xeon).", "LAK bands of the undoped cell in VASP (64 atoms): 442 s on 16 vCPUs (Intel Xeon).", "LAK bands of the undoped cell with carriers in a uniform background in VASP (64 atoms): 518 s on 16 vCPUs (AMD EPYC).", "HSE06 bands of the doped cell in VASP (64 atoms): 1,079 s on 32 vCPUs (AMD EPYC).", "HSE06 bands of the undoped cell in VASP (64 atoms): 795 s on 32 vCPUs (Intel Xeon).", "HSE06 bands of the undoped cell with carriers in a uniform background in VASP (64 atoms): 1,124 s on 32 vCPUs (AMD EPYC)."]}